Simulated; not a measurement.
{"formula": "Sb2S3", "space_group": "Pnma", "property": "the optical frequencies, with the atoms that move in each", "method": {"name": "lattice dynamics at Γ, starting from the crystal as relaxed in BEEF-vdW", "program": "VASP 6.6.1", "run_in": "BEEF-vdW", "as_run": ["VASP calculated the vibrations at Γ from displacements in BEEF-vdW, for the relaxed crystal."], "in_general": "The harmonic frequencies at the zone centre of the primitive cell are calculated in the ground state's own method and magnetic order, for a metal or an insulator. They leave out the longitudinal shift, anharmonicity and the rest of the zone, so they can't show that a crystal is stable. Against 15 or more crystals' measurements, r²SCAN's and HSE06's highest frequency was typically 2 or 3% off, more if soft. Our DFT code gives the force constants, or VASP the forces on displaced atoms, from which our own scripts take them. The scripts impose the crystal's symmetry and the acoustic sum rule, and find the modes."}, "notes": ["VASP calculated the vibrations at Γ from displacements in BEEF-vdW, for the relaxed crystal."], "caution": "Some of these results are doubtful; see the notes after them.", "values": {"lowest_optical_vibration_at_Γ_in_cm⁻¹": 14, "highest_vibration_at_Γ_without_the_longitudinal_shift_in_cm⁻¹": 331}, "structure": {"cell": {"a": 12.157, "b": 3.896, "c": 11.547}, "sites": [["Sb", "4c", 0.0371, 0.25, 0.1727], ["Sb", "4c", 0.3608, 0.25, 0.9649], ["S", "4c", 0.0476, 0.25, 0.6211], ["S", "4c", 0.1983, 0.25, 0.3126], ["S", "4c", 0.3754, 0.25, 0.5611]], "relaxed_in": "BEEF-vdW", "starting_structure": "a measured one from the Crystallography Open Database"}, "notes_on_the_results": {"notes": ["Optical vibrations at Γ in cm⁻¹, each with the element that has the largest share of its kinetic energy: 14 (80% Sb), 28 (71% Sb), 32 (98% Sb), 33 (98% Sb), 35 (73% Sb), 38 (82% Sb), 39 (90% Sb), 43 (84% Sb), 44 (88% Sb), 48 (69% Sb), 54 (87% Sb), 54 (88% Sb), 57 (75% Sb), 63 (80% Sb), 75 (78% Sb), 76 (66% Sb), 84 (65% Sb), 97 (83% Sb), 101 (74% S), 102 (81% Sb), 105 (81% S), 113 (83% Sb), 113 (64% S), 115 (75% Sb), 116 (70% S), 138 (92% S), 141 (87% S), 170 (100% S), 172 (99% S), 172 (95% S), 174 (96% S), 187 (94% S), 188 (94% S), 190 (100% S), 191 (100% S), 200 (85% S), 201 (86% S), 206 (88% S), 207 (88% S), 215 (91% S), 215 (92% S), 230 (82% S), 232 (82% S), 240 (85% S), 242 (84% S), 256 (84% S), 261 (85% S), 277 (82% S), 289 (82% S), 291 (88% S), 296 (84% S), 296 (86% S), 303 (82% S), 303 (85% S), 305 (84% S), 323 (79% S), 331 (79% S). In a polar crystal these are the transverse frequencies.", "The lowest frequency is too near zero to tell whether the crystal would distort, since for such a vibration a real one under 20 cm⁻¹ can't be told from an imaginary one.", "Each element's frequency in cm⁻¹, if one of its atoms moved in every primitive cell, all in step, with the other atoms held, as a root mean square over sites and directions: Sb 119 and S 212. That leaves out the forces between an atom and its own copies, the nearest 3.9 Å away, so an atom that moved alone could be far faster. The root mean square of all the frequencies at Γ, with the three acoustic ones as zero, is 181 cm⁻¹."], "on_the_method": {"caveats": ["The lowest frequency is too near zero to tell whether the crystal would distort, since for such a vibration a real one under 20 cm⁻¹ can't be told from an imaginary one."]}}, "run_times": {"this_calculation": ["VASP, BEEF-vdW forces in one displaced cell for Γ phonons, 40 runs (20 atoms): from 4.5 min (40 k-points) to 28 min (162 k-points) on 16 vCPUs, summing to 9.1 h."]}}